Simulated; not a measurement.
{"formula": "Mg2PtZn", "space_group": "I-4m2", "property": "electric field gradients and quadrupole couplings", "method": {"name": "r²SCAN", "program": "dft", "known_error": "These runs use's own PAW data, which differ from the ground state's."}, "notes": ["The gradients are for atoms at rest. Vzz is the tensor's principal value of largest size. A coupling is the size of eQVzz/h, for the isotope's tabulated quadrupole moment Q (Stone, IAEA, INDC(NDS)-0833, 2021). A site's number counts its element's sites in the structure's order.", "Spin–orbit coupling is left out, which can move the gradients at and beside Pt. In our tests it moved some heavy elements' by next to nothing, and Bi's in Bi₂Se₃ by over half.", "We haven't compared a gradient at Pt with measurement, so the known error doesn't cover it."], "caution": "Some of these results are doubtful; see the notes after them.", "structure": {"cell": {"a": 3.935, "c": 8.22}, "sites": [["Mg", "2a", 0, 0, 0], ["Mg", "2c", 0, 0.5, 0.25], ["Pt", "2b", 0, 0, 0.5], ["Zn", "2d", 0, 0.5, 0.75]], "relaxed_in": "r²SCAN", "starting_structure": "a calculated one from the Alexandria database"}, "values": {"sites": {"Mg1": {"Vzz_1e21_V_per_m2": 2.0, "asymmetry": 0.0, "isotope": "25Mg", "quadrupole_coupling_size_MHz": 9.65, "highest_NQR_line_MHz": 2.89}, "Mg2": {"Vzz_1e21_V_per_m2": -0.8, "asymmetry": 0.0, "isotope": "25Mg", "quadrupole_coupling_size_MHz": 3.87, "highest_NQR_line_MHz": 1.16}, "Pt": {"Vzz_1e21_V_per_m2": -13.4, "asymmetry": 0.0, "Vzz_axis": "along c"}, "Zn": {"Vzz_1e21_V_per_m2": -3.03, "asymmetry": 0.0, "isotope": "67Zn", "quadrupole_coupling_size_MHz": 8.93, "highest_NQR_line_MHz": 2.68}}}, "ground_state": {"method": "r²SCAN", "program": "dft", "energy_above_hull_meV_per_atom": 64, "magnetic_order": "none"}, "notes_on_the_results": {"notes": ["By Löwdin's projections in the DFT code, Pt's d orbitals hold 9.44 electrons, and dxy + dx²−y² − (dxz + dyz)/2 − dz² is +0.05, with z along the axis of Vzz. These counts move charge from anions to cations, so they compare only between sites with like neighbours, and to about 0.03 electron. A positive imbalance makes Vzz more positive, but uneven p orbitals, which aren't counted, often outweigh it.", "The gradient at Pt is what is left of large parts that cancel.", "At Mg1, Mg2 and Zn, a coarser mesh of k-points may change the gradient by up to a quarter, or by 0.04 × 10²¹ V/m² where it is small.", "The remaining notes are on the crystal's structure and ground state.", "The crystal lies 64 meV per atom above another structure of this formula, one built by analogy with a form of Mg₂RhZn, in space group Cmcm."]}, "run_times": {"this_property": ["r²SCAN single point with electric field gradients (4 atoms, 16,000 k-points): 66 s on 4 vCPUs (Intel Xeon).", "r²SCAN single point with electric field gradients on a coarser k-mesh as a check (4 atoms, 6,615 k-points): 25 s on 4 vCPUs (Intel Xeon).", "r²SCAN single point (4 atoms, 3,456 k-points): 31 s on 4 vCPUs (Intel Xeon).", "Together these used 8.1 vCPU-minutes."]}}